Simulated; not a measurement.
{"formula": "Hf2PdSi2", "space_group": "Immm", "property": "optical response and colour of a metal", "method": {"name": "r²SCAN", "program": "dft", "known_error": "In our tests on 21 metals, its reflectance near 633 nm missed the measured one by 4 percentage points in the median, but by 19 to 28 in copper, TiN and AuAl₂, and in an earlier test by 38 in VN."}, "notes": ["The spectrum is that of independent particles, without local fields or spin–orbit coupling. The free electrons' damping isn't calculated, but taken as 0.1 eV. The transitions between bands are smeared by 0.1 eV, and their lifetimes, which would smooth peaks and dips, are left out.", "A reflectance is a flat surface's at normal incidence, and the colour is that of its mirror reflection in daylight. They and ε are means over polarisations. The film is free-standing and has that mean ε, and the sunlight is AM1.5G. The sphere is far smaller than the wavelength, and a value for a range is a mean over photon energy.", "The lowest plasmon is taken as the first energy at which ε₁ rises through zero with an ε₂ under 2, or under 5 if that zero is sharp. The strongest peak of energy loss can lie far higher. Over 8 eV ε₁ often grazes zero, so the plasmon can be many eV wide, and another zero could have counted. Its energy hasn't been tested against measurement."], "structure": {"cell": {"a": 3.793, "b": 5.371, "c": 8.087}, "sites": [["Hf", "4i", 0, 0, 0.2962], ["Pd", "2b", 0, 0.5, 0.5], ["Si", "4g", 0, 0.2812, 0]], "relaxed_in": "r²SCAN", "starting_structure": "a calculated one from the Alexandria database"}, "values": {"unscreened_plasma_energy_of_free_electrons_eV": 4.52, "least_unscreened_plasma_energy_over_polarisations_eV": 3.79, "polarisation_of_plasmon_and_onset": "along a", "lowest_plasmon_eV": 18.65, "interband_onset_eV": null, "reflectance_percent": {"450 nm": 43, "550 nm": 45, "633 nm": 49, "650 nm": 50}, "permittivity_at_633_nm": {"ε1": 1.5, "ε2": 16}, "interband_ε2": {"0.5 eV": 24, "0.75 eV": 32, "1 eV": 25, "1.25 eV": 22, "1.5 eV": 16, "2 eV": 15, "3 eV": 12, "5 eV": 9.8}, "colour_CIELAB": {"L*": 73, "a*": 3, "b*": 3, "C*": 4}, "sunlight_absorbed_by_an_opaque_piece_percent": 48, "daylight_through_a_10_nm_film_percent": 31, "width_of_hyperbolic_range_eV": 0.0, "absorption_of_a_small_sphere_in_water_um2_per_um3": {"400 to 700 nm": 15, "700 to 1350 nm": 6.6}, "mean_interband_ε2_from_800_to_2500_nm": 24}, "ground_state": {"method": "r²SCAN", "program": "dft", "energy_above_hull_meV_per_atom": 47, "magnetic_order": "none"}, "notes_on_the_results": {"notes": ["The free electrons' plasma energy is 4.52 eV (5.0 along a, 4.7 along b and 3.8 along c). The plasmon is given for light polarised along a, where the crystal conducts best. That polarisation's ε₁ first rises through zero at 2.35 eV, but with an ε₂ of 12 that is too damped to count as a plasmon. The lowest zero that is sharp, or has little loss, is the plasmon at 18.65 eV.", "Up to 8 eV, the mean ε₂ of the transitions between bands has local peaks of 32 at 0.7 eV and 12 at 6.2 eV. For light polarised along a, the ε₂ of the transitions between bands is already over 1 at 0.3 eV, the lowest energy that is looked at, so no onset is given. A clear window, in which it stays under 1 just above the plasmon, is looked for only where the plasmon lies under 5 eV.", "At 633 nm, by axis, ε is −4.2 + 18i along a, 3.3 + 17i along b and 5.3 + 14i along c. Depending on the polarisation, it reflects 57% along a, 48% along b and 42% along c, a contrast of 15 points.", "The absorption of a small sphere of it in water has no strong, clear peak between 0.5 and 5 eV, but rises to 40 μm² per μm³ by 5 eV. The sphere's plasmon needs ε₁ near −3.5 and a small ε₂.", "From 1.15 eV to 2.35 eV, ε₁ is negative for one polarisation and positive for another, and that is the widest of several such stretches. But to count as hyperbolic it has to be larger in size than ε₂ in both, and no such range is 0.05 eV wide. Within that stretch it comes nearest at 1.44 eV, where ε is −8.1 + 20i along a, 4.0 + 20i along b and 4.4 + 11i along c."]}, "run_times": {"this_property": ["r²SCAN single point with independent-particle optics (5 atoms, 768 k-points, 384-point k-mesh for the optics, 81 bands, k·p interpolation between the k-points): 58 s on 4 vCPUs (Intel Xeon)."]}}